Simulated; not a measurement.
{"formula": "Ta3Fe4Ga", "space_group": "R-3m", "property": "plasma frequency and Fermi velocity", "method": {"name": "r²SCAN", "program": "The DFT code and BoltzTraP2 26.3.1", "known_error": "In our tests on 28 metals, its plasma frequencies missed the measured ones by 13% in the median and were mostly too high, most of all in the magnets Fe and FeSn, at 1.7 and 2.6 times the measured."}, "notes": ["BoltzTraP2 interpolated the bands from 5187 irreducible k-points. The sums over the Fermi surface are at 300 K, without spin–orbit coupling, averaged over magnetic domains. The plasma frequency is Drude's, unscreened. All electrons are taken to have one mean free path λ, which isn't calculated. Correlations that make electrons heavier are left out.", "These are the figures of the magnetic order that is given, and can change much with that order.", "The remaining notes are on the crystal's structure and ground state.", "r²SCAN puts the magnetic metals Cr, Fe and Co too low in energy beside many of their compounds, so one that has been made can seem unstable, most of all where that element is among its competing phases.", "r²SCAN can give a metal moments that are too large, or that the real one lacks, and can choose the wrong order."], "caution": "The crystal's structure or ground state is in some doubt; see the notes after the results.", "values": {"plasma_frequency_eV": 1.64, "rms_fermi_velocity_1e5_m_per_s": 2.0, "resistivity_times_mean_free_path_1e-16_ohm_m2": 39.6, "lowest_plasma_frequency_eV": 1.57, "highest_plasma_frequency_eV": 1.67, "resistivity_times_mean_free_path_along_best_axis_1e-16_ohm_m2": 38.6, "resistivity_times_mean_free_path_along_worst_axis_1e-16_ohm_m2": 42.0}, "structure": {"cell": {"a": 4.254, "c": 21.06}, "sites": [["Ta", "3a", 0, 0, 0], ["Ta", "6c", 0, 0, 0.2454], ["Fe", "6c", 0, 0, 0.1228], ["Fe", "6c", 0, 0, 0.3739], ["Ga", "3b", 0, 0, 0.5]], "relaxed_in": "r²SCAN", "starting_structure": "a calculated one from the Alexandria database"}, "ground_state": {"method": "r²SCAN", "program": "dft", "energy_above_hull_meV_per_atom": 77, "magnetic_order": "antiferromagnetic"}, "notes_on_the_results": {"notes": ["The plasma frequency is 1.67 eV in the ab plane and 1.57 along c, with a root mean square of 1.64. On their own k-mesh, these sums have 0.35 states per eV and atom at the Fermi level.", "The resistivity times λ is 38.6 × 10⁻¹⁶ Ω m² in the ab plane and 42.0 along c, with a harmonic mean of 39.6.", "The remaining notes are on the crystal's structure and ground state.", "In its magnetic order, a distortion strains the crystal by up to 2.1%, which is averaged out in the structure that is given."]}, "run_times": {"this_property": ["r²SCAN single point with band energies, 25 runs (16 atoms, 384 k-points, spin-polarised): from 54 s (bands at 100 k-points) to 2.0 min (bands at 432 k-points) on 16 vCPUs (AMD EPYC), summing to 40 min.", "BoltzTraP2, band interpolation and Boltzmann transport, 4 runs (16 atoms, 16 bands): from 5 s (100 irreducible k-points) to 19 s (1,888 irreducible k-points) on 4 vCPUs (AMD EPYC), summing to 36 s.", "BoltzTraP2, band interpolation and Boltzmann transport (16 atoms, 16 bands, 5,187 irreducible k-points): 63 s on 32 vCPUs (AMD EPYC).", "Together these used 11 vCPU-hours."]}}